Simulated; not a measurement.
{"formula": "Ca6IrTe2", "space_group": "P-62m", "property": "electric field gradients and quadrupole couplings", "method": {"name": "r²SCAN+rVV10", "program": "dft", "known_error": "These runs use's own PAW data, which differ from the ground state's."}, "notes": ["The gradients are for atoms at rest. Vzz is the tensor's principal value of largest size. A coupling is the size of eQVzz/h, for the isotope's tabulated quadrupole moment Q (Stone, IAEA, INDC(NDS)-0833, 2021). A site's number counts its element's sites in the structure's order.", "Spin–orbit coupling is left out, which can move the gradients at and beside Ir and Te. In our tests it moved some heavy elements' by next to nothing, and Bi's in Bi₂Se₃ by over half."], "caution": "Some of these results are doubtful; see the notes after them.", "values": {"sites": {"Ca1": {"Vzz_1e21_V_per_m2": -3.04, "asymmetry": 0.3, "isotope": "43Ca", "quadrupole_coupling_size_MHz": 3.0, "highest_NQR_line_MHz": 0.637}, "Ca2": {"Vzz_1e21_V_per_m2": -3.6, "asymmetry": 0.71, "isotope": "43Ca", "quadrupole_coupling_size_MHz": 3.56, "highest_NQR_line_MHz": 0.721}, "Ir": {"Vzz_1e21_V_per_m2": 18.4, "asymmetry": 0.0, "Vzz_axis": "along c", "isotope": "191Ir", "quadrupole_coupling_size_MHz": 364, "highest_NQR_line_MHz": 182}, "Te": {"Vzz_1e21_V_per_m2": -2.93, "asymmetry": 0.0}}}, "structure": {"cell": {"a": 8.255, "c": 4.473}, "sites": [["Ca", "3f", 0.3896, 0, 0], ["Ca", "3g", 0.7647, 0, 0.5], ["Ir", "1a", 0, 0, 0], ["Te", "2d", "1/3", "2/3", 0.5]], "relaxed_in": "r²SCAN+rVV10", "starting_structure": "a calculated one from the Alexandria database"}, "ground_state": {"method": "r²SCAN+rVV10", "program": "dft", "energy_above_hull_meV_per_atom": 87, "magnetic_order": "none"}, "notes_on_the_results": {"notes": ["By Löwdin's projections in the DFT code, Ir's d orbitals hold 8.23 electrons, and dxy + dx²−y² − (dxz + dyz)/2 − dz² is −0.07, with z along the axis of Vzz. These counts move charge from anions to cations, so they compare only between sites with like neighbours, and to about 0.03 electron. A positive imbalance makes Vzz more positive, but uneven p orbitals, which aren't counted, often outweigh it.", "The gradient at Ir is less sure than the known error says.", "At Ca1, Ca2 and Te, a coarser mesh of k-points may change the gradient by up to a quarter, or by 0.04 × 10²¹ V/m² where it is small."]}, "run_times": {"this_property": ["r²SCAN+rVV10 single point with electric field gradients (9 atoms, 1,800 k-points): 2.3 min on 4 vCPUs (Intel Xeon).", "r²SCAN+rVV10 single point with electric field gradients on a coarser k-mesh as a check (9 atoms, 896 k-points): 79 s on 4 vCPUs (Intel Xeon).", "r²SCAN+rVV10 single point (9 atoms, 396 k-points): 85 s on 4 vCPUs (Intel Xeon).", "Together these used 20 vCPU-minutes."]}}